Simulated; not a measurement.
{"formula": "TiFeIrAl", "space_group": "F-43m", "property": "orbital make-up of the electronic states", "method": {"name": "r²SCAN, with Löwdin's projections of the states", "program": "our DFT code", "known_error": "In our tests on 61 crystals, our DFT code and VASP agreed within 0.05 eV on a centre and 1 point on a share nine times in ten, but another choice of orbitals often changes a share by 10 to 60% of itself, and typically moves a centre by 0.1 eV, or by 0.3 for an early metal's d and 0.7 for a metal's p."}, "notes": ["Our DFT code projects the states on free atoms' orbitals, made orthogonal by Löwdin's method, and our own script averages over energy, so counts and shares are approximate.", "A shell's centre is the mean energy of the middle 80% of its filled states, over all its element's atoms, and its marks are the means around their 10% and 90% points. Its count includes its share of the bonds, so a formally empty shell has one too.", "Energies are from the valence-band top, and states are counted down to −12 eV, or −17 for Ti 3d and Al 3p. A shell may have gaps between its marks, so its centre is a mean and needn't be a level. Weight in a distant band can pull a mark far out, and the centre too.", "The shares of the highest filled and the lowest empty state are means over any states that are degenerate with them. Those within 0.3 eV can differ, since a flatter band nearby can outweigh that state.", "The rest of the states lies in shells that aren't named, such as most elements' outer s, or in no orbital, as between the atoms. Most metals' empty p shells aren't projected on, so their neighbours' counts and shares take in part of that weight.", "These states are calculated without spin–orbit coupling, which would split Ir 5d.", "The remaining notes are on the crystal's structure and ground state.", "In an intermetallic compound, boride, carbide or silicide of a transition metal, the gap in r²SCAN can be too wide as well as too narrow."], "values": {"filled_shells": {"Ti 3d": {"electrons_per_atom": 2.9, "centre_eV": -2.77, "lower_mark_eV": -5.5, "upper_mark_eV": -1.1}, "Fe 3d": {"electrons_per_atom": 7.0, "centre_eV": -1.52, "lower_mark_eV": -3.6, "upper_mark_eV": -0.8}, "Ir 5d": {"electrons_per_atom": 8.0, "centre_eV": -3.79, "lower_mark_eV": -5.4, "upper_mark_eV": -1.8}, "Al 3p": {"electrons_per_atom": 2.5, "centre_eV": -3.84, "lower_mark_eV": -6.5, "upper_mark_eV": -1.2}}, "shares_within_0.3_eV_of_the_valence_band_top_percent": {"Fe 3d": 43, "Ti 3d": 30, "Ir 5d": 14, "Al 3p": 3, "the rest": 10}, "shares_within_0.3_eV_of_the_conduction_band_bottom_percent": {"Fe 3d": 64, "Ir 5d": 20, "Ti 3d": 11, "Al 3p": 3, "the rest": 2}, "shares_of_the_highest_filled_state_percent": {"Ti 3d": 38, "Fe 3d": 36, "Ir 5d": 14, "the rest": 13}, "shares_of_the_lowest_empty_state_percent": {"Fe 3d": 76, "Ir 5d": 24}}, "structure": {"cell": {"a": 5.946}, "sites": [["Ti", "4a", 0, 0, 0], ["Fe", "4c", 0.25, 0.25, 0.25], ["Ir", "4d", 0.75, 0.75, 0.75], ["Al", "4b", 0.5, 0.5, 0.5]], "relaxed_in": "r²SCAN", "starting_structure": "a calculated one from the Open Quantum Materials Database"}, "ground_state": {"method": "r²SCAN", "program": "our DFT code", "energy_above_hull_meV_per_atom": 0, "magnetic_order": "none"}, "run_times": {"this_property": ["Our DFT code, r²SCAN single point with density of states (4 atoms, 9×9×9 k-mesh, 16×16×16 k-mesh for the density of states): 10 s on 4 vCPUs (AMD EPYC)."]}}